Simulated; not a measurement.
{"formula": "RbH2SI", "space_group": "Pmma", "property": "spin–orbit splittings at the band edges", "method": {"name": "r²SCAN with spin–orbit coupling", "program": "dft", "known_error": "In our tests on 11 semiconductors with no atom heavier than tellurium, r²SCAN's split-off energies were typically 5% under the measured ones (in Carrier and Wei, arXiv:cond-mat/0403409), while its gaps are usually too narrow, and its spin splittings have had only one test against measurement (Sakano et al., arXiv:1205.3005)."}, "notes": ["The bands, and so the gap, were made self-consistent with spin–orbit coupling, with no atom moved.", "The crystal has an inversion, which with time reversal keeps every level twofold, so no band's spins are split.", "The remaining notes are on the crystal's structure and ground state.", "The gap in r²SCAN+rVV10 is typically 20 to 30% too narrow, by our tests.", "With spin–orbit coupling a gap in r²SCAN+rVV10 is usually too narrow, so it needn't be nearer the real one than the gap without."], "caution": "The crystal's structure or ground state is in some doubt; see the notes after the results.", "values": {"r²SCAN_gap_without_the_coupling_eV": 4.36, "r²SCAN_gap_with_the_coupling_eV": 4.14, "valence_top_at": "Γ", "conduction_bottom_at": "Γ", "valence_spin_splitting_meV": 0, "valence_spin_splitting_coefficient_α_eV_Å": 0, "conduction_spin_splitting_meV": 0, "conduction_spin_splitting_coefficient_α_eV_Å": 0}, "structure": {"cell": {"a": 9.829, "b": 5.34, "c": 5.872}, "sites": [["Rb", "2a", 0, 0, 0], ["H", "4k", 0.25, 0.1852, 0.4207], ["S", "2e", 0.25, 0, 0.579], ["I", "2f", 0.25, 0.5, 0.0545]], "relaxed_in": "r²SCAN+rVV10", "starting_structure": "a calculated one, made by putting other elements into a structure from the Materials Project or the Crystallography Open Database and relaxing it with the learned potential PET-OMat"}, "ground_state": {"method": "r²SCAN+rVV10", "program": "dft", "energy_above_hull_meV_per_atom": 34, "magnetic_order": "none"}, "notes_on_the_results": {"notes": ["Without the coupling, neither edge is a threefold level that lies clear of the other bands, so no split-off energy is given.", "The remaining notes are on the crystal's structure and ground state.", "The crystal's relaxation moved far from the starting structure."]}, "run_times": {"this_property": ["r²SCAN single point, 2 runs (10 atoms): 9 s (36 k-points) and 13 s (120 k-points) on 4 vCPUs.", "r²SCAN single point with band energies (10 atoms, 36 k-points, bands at 72 k-points): 5 s on 16 vCPUs (Intel Xeon).", "r²SCAN single point with band energies (10 atoms, 36 k-points, bands at 4 k-points): 7 s on 4 vCPUs (Intel Xeon).", "r²SCAN+SOC single point with band energies (10 atoms, 36 k-points, with a search for the band edges over many further k-points): 6 s on 16 vCPUs (Intel Xeon).", "Together these used 4.9 vCPU-minutes."]}}